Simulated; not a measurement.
{"formula": "Ti3Nb2Ir", "space_group": "Cmmm", "property": "orbital make-up of the electronic states", "method": {"name": "r²SCAN, with Löwdin's projections of the states", "program": "our DFT code", "known_error": "In our tests on 61 crystals, our DFT code and VASP agreed within 0.05 eV on a centre and 1 point on a share nine times in ten, but another choice of orbitals often changes a share by 10 to 60% of itself, and typically moves a centre by 0.1 eV, or by 0.3 for an early metal's d and 0.7 for a metal's p."}, "notes": ["Our DFT code projects the states on free atoms' orbitals, made orthogonal by Löwdin's method, and our own script averages over energy, so counts and shares are approximate.", "A shell's centre is the mean energy of the middle 80% of its filled states, over all its element's atoms, and its marks are the means around their 10% and 90% points. Its count includes its share of the bonds, so a formally empty shell has one too.", "Energies are from the Fermi level, and states are counted down to −12 eV, or −17 for Ti 3d and Nb 4d. A shell may have gaps between its marks, so its centre is a mean and needn't be a level. Weight in a distant band can pull a mark far out, and the centre too.", "Densities of states are of both spins, and are converged to about 5%, except beside narrow peaks and in dips. Those at the Fermi level are averaged over about 0.1 eV, so beside a steep edge they take in its tail.", "The rest of the states lies in shells that aren't named, such as most elements' outer s, or in no orbital, as between the atoms. Most metals' empty p shells aren't projected on, so their neighbours' counts and shares take in part of that weight.", "These states are calculated without spin–orbit coupling, which would split Ir 5d."], "structure": {"cell": {"a": 4.424, "b": 13.378, "c": 6.631}, "sites": [["Ti", "4k", 0, 0, 0.2695], ["Ti", "8n", 0, 0.3304, 0.2668], ["Nb", "2b", 0.5, 0, 0], ["Nb", "2c", 0.5, 0, 0.5], ["Nb", "4i", 0, 0.1661, 0], ["Ir", "4j", 0, 0.1676, 0.5]], "relaxed_in": "r²SCAN", "starting_structure": "a calculated one from the Alexandria database"}, "values": {"filled_shells": {"Ti 3d": {"electrons_per_atom": 2.8, "centre_eV": -1.63, "lower_mark_eV": -3.9, "upper_mark_eV": -0.3}, "Nb 4d": {"electrons_per_atom": 4.5, "centre_eV": -1.58, "lower_mark_eV": -3.5, "upper_mark_eV": -0.3}, "Ir 5d": {"electrons_per_atom": 7.9, "centre_eV": -3.42, "lower_mark_eV": -4.5, "upper_mark_eV": -1.8}}, "states_at_the_fermi_level_per_eV_per_atom": 1.03, "mean_states_per_eV_per_atom_in_ranges_from_the_fermi_level": {"−1.5 to 0 eV": 1.18, "−0.3 to 0 eV": 1.21, "0 to 0.3 eV": 1.01, "0 to 1.5 eV": 0.83}, "shares_at_the_fermi_level_percent": {"Ti 3d": 47, "Nb 4d": 35, "Ir 5d": 3, "the rest": 15}, "states_at_the_fermi_level_per_eV_per_atom_of_its_element": {"Ti 3d": 0.97, "Nb 4d": 1.07, "Ir 5d": 0.19}}, "ground_state": {"method": "r²SCAN", "program": "our DFT code", "energy_above_hull_meV_per_atom": 49, "magnetic_order": "none"}, "notes_on_the_results": {"notes": ["Within 1.5 eV of the Fermi level the density of states, per eV and atom and averaged over about 0.1 eV, is highest (1.55) at −0.45 eV. It stays above half of that from −1.98 to +0.38 eV, which reaches beyond those 1.5 eV. Within 1.5 eV of the Fermi level it is lowest (0.59) at +0.60 eV."]}, "run_times": {"this_property": ["Our DFT code, r²SCAN single point with density of states (12 atoms, 486 k-points, 2,560-point k-mesh for the density of states): 49 s on 16 vCPUs (AMD EPYC)."]}}